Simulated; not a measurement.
{"material": "amorphous Mg₀.₉Al₀.₁O₁.₀₅ on monolayer MoS₂", "family": "amorphous insulators on monolayer channels", "design": {"channel": "MoS2", "host": "Mg", "guest": "Al", "share": 0.1, "nitrogen": 0}, "what": "one cell of amorphous Mg₀.₉Al₀.₁O₁.₀₅", "formula": "Al6Mg58O67", "method": "Quenched from the melt with the learned potential PET-MAD, which also gave the vibrations, and relaxed with its cell in r²SCAN (our DFT code). The gap with vibrations is from one snapshot, so its difference from the gap at rest is noisy. A gap is at Γ. It passes over one filled level for every 20 anions, and up to as many empty ones that are spread over fewer than ten atoms. The optical permittivity is from r²SCAN in VASP.", "check_against_measurements": {"summary": "This method failed its check, against 20 barriers for holes by photoemission on MoS₂ and WS₂ of one or more layers. A change of insulator was 1.31 eV off (root mean square), where 0.5 was allowed and predicting no change gives 1.28. The values were 1.0 eV off, and the worst, one each of TiO₂ and ZnO, 2.5 eV. Three changes of channel on silica were 0.95 eV off, against 0.57. Six conduction edges by internal photoemission were from 0.4 eV too low to 1.4 eV too high. These figures are from before hydrogen was tethered to the anions in the melt. The channel's gap, which the barrier for electrons subtracts, is unchecked, as are the density, the permittivity and the bonds.", "properties": {}}, "caveats": ["By our own rule, a cell is partly crystallised if its cations' strongest Bragg peak is over half a perfect crystal's. Glassy ones have 0.15 to 0.4 of it, and some lie between.", "The hybrid's gaps of these glasses can miss those of real films by about 2 eV either way. Silica's is 9.9 eV against a measured 8.9 (Afanas'ev and Stesmans, 2000)."], "quench_ps": 14.7, "partly_crystallised": false, "density_g_cm3": 2.876, "optical_permittivity_zz": 2.838, "gap_ev": {"r2scan": 3.481, "hse06": 4.456, "dielectric_dependent_pbe0": 6.162, "dielectric_dependent_pbe0_with_vibrations": 6.113}, "cations": {"Al": {"anions_around": 4.333, "median_bond_angstrom": 1.8}, "Mg": {"anions_around": 4.483, "median_bond_angstrom": 2.018}}, "largest_force_left_ev_angstrom": 0.029, "structure_from_learned_potential": {"lattice_angstrom": [[11.509, 0.0, 0.0], [0.0, 11.509, 0.0], [0.0, 0.0, 11.509]], "sites_fractional": [["Mg", 0.5063, 0.6932, 0.3862], ["Mg", 0.5316, 0.4305, 0.0748], ["Mg", 0.9575, 0.2089, 0.8022], ["O", 0.4776, 0.5252, 0.3501], ["O", 0.6195, 0.7152, 0.517], ["Al", 0.7465, 0.0472, 0.9843], ["Mg", 0.0695, 0.4789, 0.4036], ["Al", 0.588, 0.0405, 0.4824], ["Mg", 0.8157, 0.395, 0.3817], ["O", 0.3618, 0.1239, 0.7553], ["O", 0.715, 0.1979, 0.0251], ["Mg", 0.9765, 0.2311, 0.2663], ["O", 0.67, 0.4771, 0.1626], ["O", 0.0695, 0.283, 0.9095], ["O", 0.5808, 0.7381, 0.2371], ["O", 0.8842, 0.7938, 0.4584], ["O", 0.0547, 0.0002, 0.809], ["O", 0.3967, 0.306, 0.5011], ["Mg", 0.5028, 0.4364, 0.5026], ["Mg", 0.4773, 0.2552, 0.35], ["Al", 0.0772, 0.6714, 0.8553], ["O", 0.3054, 0.6989, 0.2925], ["Mg", 0.3907, 0.6605, 0.6736], ["O", 0.1415, 0.5302, 0.1333], ["O", 0.8652, 0.9353, 0.9971], ["Mg", 0.259, 0.5039, 0.7726], ["Mg", 0.5849, 0.1353, 0.1558], ["O", 0.956, 0.0425, 0.2547], ["O", 0.3351, 0.1833, 0.27], ["Mg", 0.7216, 0.2864, 0.8738], ["O", 0.14, 0.5235, 0.8918], ["Mg", 0.7355, 0.6366, 0.2063], ["O", 0.8612, 0.3573, 0.7943], ["Mg", 0.647, 0.8305, 0.1089], ["Mg", 0.1719, 0.3787, 0.0431], ["Mg", 0.0065, 0.9446, 0.1253], ["Mg", 0.2637, 0.6319, 0.4494], ["Mg", 0.0866, 0.5858, 0.6026], ["O", 0.5615, 0.2612, 0.8041], ["O", 0.5515, 0.1014, 0.3344], ["Mg", 0.4989, 0.4348, 0.7984], ["Mg", 0.2963, 0.5237, 0.2378], ["O", 0.0824, 0.1975, 0.4032], ["O", 0.8475, 0.3031, 0.5242], ["Mg", 0.9863, 0.7361, 0.331], ["Mg", 0.6643, 0.8558, 0.7622], ["O", 0.2813, 0.2366, 0.9748], ["O", 0.1144, 0.2698, 0.1628], ["O", 0.2547, 0.5608, 0.6134], ["Mg", 0.1316, 0.6989, 0.1064], ["Mg", 0.3064, 0.0114, 0.0694], ["Mg", 0.5854, 0.6577, 0.9242], ["O", 0.4556, 0.8183, 0.7375], ["Al", 0.2367, 0.8401, 0.2731], ["Mg", 0.4434, 0.2289, 0.6486], ["Mg", 0.431, 0.1852, 0.8952], ["O", 0.6136, 0.4762, 0.9284], ["Mg", 0.3605, 0.7642, 0.8995], ["O", 0.7364, 0.5515, 0.3585], ["O", 0.3813, 0.7384, 0.5153], ["Mg", 0.4971, 0.9541, 0.9551], ["O", 0.6884, 0.9965, 0.1305], ["O", 0.9603, 0.4127, 0.3038], ["Mg", 0.3736, 0.2542, 0.1208], ["O", 0.6256, 0.3545, 0.4069], ["O", 0.353, 0.9133, 0.201], ["Mg", 0.3012, 0.8912, 0.5157], ["O", 0.7416, 0.0422, 0.4367], ["Mg", 0.718, 0.2154, 0.4614], ["Al", 0.0949, 0.0328, 0.6653], ["O", 0.5124, 0.7936, 0.0031], ["Mg", 0.154, 0.8982, 0.9077], ["Mg", 0.6513, 0.0992, 0.7292], ["O", 0.8075, 0.5731, 0.6148], ["O", 0.8424, 0.8523, 0.709], ["O", 0.8125, 0.115, 0.8275], ["Mg", 0.0618, 0.0268, 0.3944], ["O", 0.2112, 0.7432, 0.8206], ["O", 0.049, 0.7722, 0.9758], ["O", 0.2184, 0.9503, 0.6419], ["O", 0.3184, 0.3548, 0.7299], ["Mg", 0.2598, 0.392, 0.5569], ["Mg", 0.7753, 0.6669, 0.4743], ["O", 0.9953, 0.9845, 0.556], ["O", 0.7251, 0.6913, 0.04], ["O", 0.1398, 0.0081, 0.0481], ["O", 0.4581, 0.0982, 0.0434], ["O", 0.0857, 0.1874, 0.6784], ["Mg", 0.8869, 0.7428, 0.0191], ["Mg", 0.7631, 0.3219, 0.1337], ["O", 0.9129, 0.6066, 0.8969], ["O", 0.216, 0.9424, 0.3839], ["Mg", 0.645, 0.6086, 0.6493], ["Mg", 0.3451, 0.9583, 0.7497], ["Mg", 0.874, 0.4222, 0.6396], ["Mg", 0.8969, 0.9592, 0.829], ["O", 0.8781, 0.419, 0.048], ["O", 0.3972, 0.5813, 0.8532], ["Mg", 0.3881, 0.0298, 0.3279], ["Mg", 0.9748, 0.4332, 0.9025], ["Mg", 0.1205, 0.1693, 0.0266], ["O", 0.2945, 0.7112, 0.056], ["O", 0.0521, 0.4241, 0.5708], ["Mg", 0.2173, 0.2337, 0.7992], ["O", 0.4523, 0.9627, 0.4813], ["Mg", 0.8079, 0.9321, 0.5451], ["O", 0.7988, 0.238, 0.2781], ["Mg", 0.8475, 0.6765, 0.7509], ["Mg", 0.5196, 0.8365, 0.5776], ["O", 0.6429, 0.9518, 0.6203], ["Mg", 0.9856, 0.8154, 0.6005], ["Mg", 0.7872, 0.0585, 0.2734], ["O", 0.9107, 0.6656, 0.1877], ["O", 0.53, 0.2979, 0.1814], ["Mg", 0.2034, 0.2734, 0.3144], ["O", 0.3559, 0.44, 0.0924], ["O", 0.5928, 0.1666, 0.5763], ["Mg", 0.0127, 0.2579, 0.5401], ["O", 0.0172, 0.6874, 0.7095], ["Mg", 0.4238, 0.7611, 0.1538], ["Mg", 0.7713, 0.5334, 0.9804], ["Mg", 0.2913, 0.5623, 0.9911], ["O", 0.5102, 0.5159, 0.6484], ["O", 0.0944, 0.8185, 0.222], ["Al", 0.6129, 0.4684, 0.3051], ["O", 0.6412, 0.9858, 0.8771], ["O", 0.2312, 0.4427, 0.3781], ["O", 0.6784, 0.6911, 0.7905], ["O", 0.0879, 0.6469, 0.4425], ["O", 0.3297, 0.9348, 0.9172], ["Mg", 0.973, 0.5025, 0.1642]]}, "structure_after_r2scan": {"lattice_angstrom": [[11.538, 0.182, -0.002], [0.182, 11.451, -0.107], [-0.002, -0.107, 11.558]], "sites_fractional": [["Mg", 0.5041, 0.6965, 0.3911], ["Mg", 0.5326, 0.4269, 0.0782], ["Mg", 0.9575, 0.2093, 0.791], ["O", 0.4775, 0.5287, 0.3611], ["O", 0.6175, 0.7149, 0.5216], ["Al", 0.7415, 0.0356, 0.0015], ["Mg", 0.0685, 0.4876, 0.4059], ["Al", 0.584, 0.0446, 0.4827], ["Mg", 0.82, 0.3895, 0.3776], ["O", 0.3679, 0.1195, 0.7566], ["O", 0.7347, 0.1897, 0.0168], ["Mg", 0.9789, 0.2305, 0.2608], ["O", 0.6628, 0.4724, 0.1717], ["O", 0.068, 0.2789, 0.9024], ["O", 0.5774, 0.7337, 0.2409], ["O", 0.8776, 0.7966, 0.4554], ["O", 0.0476, 0.0041, 0.8072], ["O", 0.3947, 0.3068, 0.4983], ["Mg", 0.4991, 0.4355, 0.5077], ["Mg", 0.4762, 0.2587, 0.3463], ["Al", 0.0769, 0.6676, 0.8573], ["O", 0.3038, 0.7005, 0.2955], ["Mg", 0.3933, 0.6626, 0.6755], ["O", 0.1401, 0.5303, 0.1323], ["O", 0.8678, 0.9395, 0.9947], ["Mg", 0.265, 0.5049, 0.7717], ["Mg", 0.5685, 0.1188, 0.1653], ["O", 0.9559, 0.043, 0.255], ["O", 0.334, 0.1876, 0.2659], ["Mg", 0.7304, 0.273, 0.8656], ["O", 0.1439, 0.5169, 0.8923], ["Mg", 0.7384, 0.6279, 0.2044], ["O", 0.8608, 0.3656, 0.7952], ["Mg", 0.6408, 0.8257, 0.1165], ["Mg", 0.1735, 0.3787, 0.0385], ["Mg", 0.0071, 0.9468, 0.1228], ["Mg", 0.2675, 0.6316, 0.4504], ["Mg", 0.0952, 0.5881, 0.6066], ["O", 0.5617, 0.2615, 0.8101], ["O", 0.5429, 0.0977, 0.3366], ["Mg", 0.5104, 0.4362, 0.8037], ["Mg", 0.2891, 0.5271, 0.2347], ["O", 0.0847, 0.1983, 0.3975], ["O", 0.8522, 0.3068, 0.5249], ["Mg", 0.984, 0.7419, 0.3306], ["Mg", 0.6689, 0.8544, 0.7586], ["O", 0.2813, 0.2391, 0.972], ["O", 0.1124, 0.2719, 0.1562], ["O", 0.2624, 0.5608, 0.6121], ["Mg", 0.1298, 0.6991, 0.1079], ["Mg", 0.3066, 0.0053, 0.0679], ["Mg", 0.5873, 0.6581, 0.9271], ["O", 0.4626, 0.8199, 0.7436], ["Al", 0.2354, 0.8429, 0.2739], ["Mg", 0.4348, 0.2303, 0.6481], ["Mg", 0.4329, 0.1851, 0.8958], ["O", 0.6154, 0.4787, 0.9348], ["Mg", 0.3564, 0.7586, 0.9057], ["O", 0.7412, 0.5505, 0.3606], ["O", 0.3806, 0.7412, 0.5197], ["Mg", 0.4957, 0.9457, 0.9396], ["O", 0.6875, 0.9913, 0.1406], ["O", 0.9656, 0.4145, 0.3064], ["Mg", 0.3724, 0.254, 0.1181], ["O", 0.6248, 0.3542, 0.4089], ["O", 0.3505, 0.9134, 0.203], ["Mg", 0.2992, 0.8943, 0.5149], ["O", 0.7392, 0.0512, 0.4401], ["Mg", 0.7161, 0.2226, 0.4816], ["Al", 0.0909, 0.0294, 0.664], ["O", 0.5092, 0.7924, 0.0076], ["Mg", 0.1483, 0.8973, 0.9041], ["Mg", 0.6478, 0.1006, 0.7265], ["O", 0.8122, 0.5784, 0.6139], ["O", 0.8414, 0.8525, 0.7061], ["O", 0.81, 0.125, 0.786], ["Mg", 0.0598, 0.0287, 0.3933], ["O", 0.2123, 0.7324, 0.8222], ["O", 0.049, 0.7717, 0.9775], ["O", 0.2165, 0.9449, 0.646], ["O", 0.3116, 0.3502, 0.7233], ["Mg", 0.2555, 0.3915, 0.5546], ["Mg", 0.7739, 0.6699, 0.4745], ["O", 0.9958, 0.9807, 0.5528], ["O", 0.7269, 0.689, 0.042], ["O", 0.1393, 0.008, 0.0466], ["O", 0.4573, 0.0876, 0.0379], ["O", 0.0875, 0.185, 0.6718], ["Mg", 0.8872, 0.7406, 0.021], ["Mg", 0.7606, 0.3197, 0.1286], ["O", 0.9189, 0.6072, 0.895], ["O", 0.2163, 0.9487, 0.384], ["Mg", 0.6485, 0.6089, 0.6512], ["Mg", 0.3426, 0.9558, 0.7508], ["Mg", 0.8783, 0.427, 0.6403], ["Mg", 0.8875, 0.9689, 0.8225], ["O", 0.877, 0.423, 0.0488], ["O", 0.4002, 0.5782, 0.8557], ["Mg", 0.3786, 0.0336, 0.3325], ["Mg", 0.9772, 0.4312, 0.903], ["Mg", 0.1192, 0.1692, 0.0203], ["O", 0.2941, 0.7072, 0.0608], ["O", 0.0599, 0.4265, 0.57], ["Mg", 0.2156, 0.2332, 0.796], ["O", 0.4485, 0.9675, 0.4858], ["Mg", 0.8078, 0.9382, 0.5462], ["O", 0.8045, 0.2427, 0.2728], ["Mg", 0.8517, 0.6795, 0.7505], ["Mg", 0.5181, 0.8411, 0.5811], ["O", 0.6408, 0.9538, 0.6192], ["Mg", 0.9847, 0.8089, 0.5931], ["Mg", 0.7892, 0.0673, 0.2789], ["O", 0.912, 0.6671, 0.1895], ["O", 0.5303, 0.2862, 0.1722], ["Mg", 0.1992, 0.2789, 0.3086], ["O", 0.3572, 0.4386, 0.0937], ["O", 0.5865, 0.1711, 0.5793], ["Mg", 0.0182, 0.2607, 0.5356], ["O", 0.0193, 0.6889, 0.7119], ["Mg", 0.4223, 0.758, 0.1573], ["Mg", 0.7757, 0.5329, 0.9644], ["Mg", 0.2929, 0.5587, 0.9908], ["O", 0.5171, 0.5143, 0.6541], ["O", 0.0938, 0.8215, 0.2243], ["Al", 0.6147, 0.4745, 0.3158], ["O", 0.6495, 0.9828, 0.8815], ["O", 0.2297, 0.4482, 0.3751], ["O", 0.6834, 0.689, 0.7954], ["O", 0.0878, 0.6568, 0.4507], ["O", 0.3238, 0.9292, 0.9147], ["Mg", 0.9742, 0.5, 0.1658]]}, "run_times": ["r²SCAN and HSE06 on the channel in our DFT code, 2 runs (3 to 12 atoms): 8 to 30 s each on 16 vCPUs (AMD EPYC, Intel Xeon).", "melt, quench and vibrations of the glass with PET-MAD, 6 runs (131 atoms): 1,140 to 2,102 s each on 4 vCPUs (AMD EPYC, Intel Xeon).", "r²SCAN relaxation of the glass in our DFT code, 6 runs (131 atoms): 103 to 447 s each on 16 vCPUs (AMD EPYC, Intel Xeon).", "levels of the glass in our DFT code, once with HSE06 and twice with dielectric-dependent PBE0, 6 runs (131 atoms): 285 to 595 s each on 16 vCPUs (AMD EPYC).", "melt and quench of the film with PET-MAD, 16 runs (166 atoms): 1,147 to 3,192 s each on 4 vCPUs (AMD EPYC, Intel Xeon).", "relaxation of the sheet on the film with PET-MAD and D3, 16 runs (202 atoms): 374 to 704 s each on 4 vCPUs (AMD EPYC, Intel Xeon).", "r²SCAN+rVV10 relaxation of the stack in our DFT code, 16 runs (202 atoms): 73 to 170 s each on 16 vCPUs (AMD EPYC, Intel Xeon)."]}